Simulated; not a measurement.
{"reaction": "HfBr2 → HfBr + Br", "what": "Loss of Br from hafnium dibromide as a radical, in the gas", "about": "Each species is calculated as one uncharged molecule in vacuum, in its lowest form found, whatever its form in a real solid, liquid or vapour. Molecules are chosen to fill series, and some have never been made.", "series": ["Loss of Br from MBr2 as a radical, in the gas", "Loss of X from HfX2 as a radical, in the gas", "Loss of Br from HfBrₙ as a radical, in the gas"], "method": {"program": "The DFT code, in Gaussian basis sets, with all electrons and scalar relativity (X2C).", "structures": "Shapes, conformers and spins were searched with the learned potential OrbMol-v2. The lowest few of each spin were then relaxed in PBE0-D3(BJ), which also gave the harmonic vibrations. That used x2c-TZVPPall on C and H, and the energies' basis on other atoms.", "energies": "Single points on those structures, each with a search for lower electronic states, in x2c-TZVPPall (quadruple zeta from K on) with added diffuse functions, and with no counterpoise correction. Open shells are unrestricted, and so is a singlet where that lowers it. Each species has the spin that is lowest in ωB97M-V, which is the main method. ωB97M(2) is a double hybrid. Its second-order term can fail badly for a partly filled d shell, above all in the first row.", "CCSD(T)": "On restricted Hartree–Fock orbitals, in x2c-TZVPPall, plus MP2's change on going to x2c-QZVPPall with added diffuse functions. Hf to Hg instead have cc-pwCVTZ-PP and cc-pwCVQZ-PP, with core potentials. The valence is correlated, with any shells just under it, and the rest is frozen. It isn't extrapolated to a complete basis.", "thermal_terms": "An ideal gas at 1 bar, of rigid rotors with PBE0-D3(BJ)'s unscaled harmonic vibrations. The entropy of modes under about 100 cm⁻¹ is damped by Grimme's formula. Only one conformer counts, so entropies and free energies of floppy molecules are rough. All the methods share these terms, and the spin–orbit shift.", "charges_and_bond_orders": "Intrinsic charges and spin populations come from the DFT code's own form of intrinsic atomic orbitals, and bond orders are Wiberg–Mayer indices in similar orbitals.", "spin_orbit_coupling": "Its shift is that of self-consistent two-component PBE0, in a triple-zeta basis with spin–orbit core potentials on heavy atoms. A light degenerate radical has its first-order lowering instead, and a free F, Cl or Br atom has its hydride's shift plus that lowering (an atom's from the DFT code's built-in PBE atom)."}, "check_against_measurements": "This reaction counts as unchecked, as the check had too few cases like it. On 30 measured transition metals' bond enthalpies (nearly all to F, Cl or methyl, and none of them to Zr or Hf), ωB97M-V is off by a mean of 18 kJ/mol (4.8%), and passes the marks that were set beforehand.", "check_of_the_search": "Of 139 random reactions that were searched again, with 2.5 times the effort and other random starts, 0 of 263 species and 2 of 32 saddles came out over 4 kJ/mol lower. The largest fall in a barrier was 41 kJ/mol (13%). The reaction enthalpies moved by a mean of 0.1 kJ/mol (0.04%). That leaves out 1 whose repeat hadn't ended.", "doubts": ["HfBr has a degenerate ground state, whose spin–orbit lowering (about 18 kJ/mol to first order) is treated only roughly, and may be missed in part or wholly. Every method shares that error.", "Some of these results are doubtful; see the notes after them."], "products_less_reactants": {"enthalpy_at_298_K_kJ_per_mol": {"ωB97M-V": 444.1, "PBE0-D3(BJ)": 454.3, "r²SCAN-D4": 466.7, "ωB97M(2)": 458.8, "CCSD(T)": 455.5}, "agreement": "The 5 values agree on its sign. They span 23 kJ/mol, or 5% of ωB97M-V's.", "its_parts_kJ_per_mol": {"ωB97M-V electronic energy": 467.2, "spin–orbit shift": -21.6, "PBE0-D3(BJ) zero-point energy": -1.5, "heating to 298 K": 0.0}, "PBE0-D3(BJ)_entropy_at_298_K_J_per_mol_K": 121, "ωB97M-V_Gibbs_energy_at_1_bar_kJ_per_mol": {"298 K": 408, "500 K": 381, "700 K": 355}, "D3(BJ)_dispersion's_part_of_PBE0's_value_kJ_per_mol": 4.2}, "the_broken_bond_in_PBE0-D3(BJ)": {"ligand": "Br", "distances_Å": {"Hf–Br": 2.46}, "bond_order": 1.04, "relaxed_force_constant_N_per_m": 204, "ligand's_intrinsic_charge_e": -0.33, "ligand's_Bader_charge_e": -0.66, "electronic_energy_to_part_the_unrelaxed_fragments_kJ_per_mol": 476, "their_relaxation_afterwards_kJ_per_mol": {"the rest": 0, "the ligand": 0}}, "ceilings_on_the_rate": {"method": "A rough ceiling, as no path was searched: the equilibrium constant, times the rate at which the two products would rejoin if every collision of hard spheres 5 Å across did so, and at most kT/h. A barrier to rejoining, a change of spin or the need to line up makes the real rate lower, perhaps by powers of ten. It's the forward rate alone, in the high-pressure limit, so a small molecule at a reactor's pressure can be far slower, and a surface far faster. The rates aren't checked against measurements, and an error of 10 kJ/mol changes one 8-fold at 300 °C. The methods share their entropies, whose error can be tenfold too, and isn't in the spread.", "200 °C": {"log10_of_the_rate_per_s": {"ωB97M-V": -32.8, "PBE0-D3(BJ)": -33.9, "r²SCAN-D4": -35.3, "ωB97M(2)": -34.4, "CCSD(T)": -34.1}, "spread_across_methods_in_powers_of_ten": 2.5, "in_ωB97M-V": {"set_by": "the products' parting", "ΔH_kJ_per_mol": 443, "log10_of_the_prefactor_of_exp(−ΔH/RT)_per_s": 16.1}}, "300 °C": {"log10_of_the_rate_per_s": {"ωB97M-V": -24.2, "PBE0-D3(BJ)": -25.2, "r²SCAN-D4": -26.3, "ωB97M(2)": -25.6, "CCSD(T)": -25.3}, "spread_across_methods_in_powers_of_ten": 2.1, "in_ωB97M-V": {"set_by": "the products' parting", "ΔH_kJ_per_mol": 443, "log10_of_the_prefactor_of_exp(−ΔH/RT)_per_s": 16.2}}, "400 °C": {"log10_of_the_rate_per_s": {"ωB97M-V": -18.2, "PBE0-D3(BJ)": -19.0, "r²SCAN-D4": -20.0, "ωB97M(2)": -19.3, "CCSD(T)": -19.1}, "spread_across_methods_in_powers_of_ten": 1.8, "in_ωB97M-V": {"set_by": "the products' parting", "ΔH_kJ_per_mol": 443, "log10_of_the_prefactor_of_exp(−ΔH/RT)_per_s": 16.2}}}, "species": [{"species": "HfBr2", "name": "hafnium dibromide", "formula": "Br2Hf", "spin": "singlet", "⟨S²⟩_in_ωB97M-V": 0.243, "spins_tried": ["singlet", "triplet"], "electronic_energies_of_other_low_spins_over_this_one_kJ_per_mol": {"triplet": {"ωB97M-V": 47.8, "PBE0-D3(BJ)": 22.5, "r²SCAN-D4": 14.5, "ωB97M(2)": 36.5}}, "starts_relaxed": {"by the learned potential": 18, "by DFT, until clearly higher": 6}, "in_PBE0-D3(BJ)": {"bonds_to_the_centre": [{"ligand": "Br", "count": 2, "distances_Å": {"Hf–Br": 2.46}, "bond_order": 1.04, "relaxed_force_constant_N_per_m": 204, "ligand's_intrinsic_charge_e": -0.33}], "angles_degrees": {"Br–Hf–Br": [180]}, "centre's_charge_e": {"intrinsic": 0.67, "Bader": 1.31}, "centre's_intrinsic_spin_population": 0.0, "dipole_moment_D": 0.01, "highest_filled_level_eV": -6.15, "orbital_gap_eV": 3.5, "zero_point_energy_kJ_per_mol": 3.0, "entropy_at_298_K_J_per_mol_K": 322, "strongest_harmonic_infrared_bands_[cm⁻¹,km/mol]": [[273, 78]], "atoms_Å": "Hf 0.000 0.000 0.000; Br 2.298 -0.217 0.850; Br -2.303 0.202 -0.841"}}, {"species": "HfBr", "name": "hafnium monobromide", "formula": "BrHf", "spin": "doublet", "⟨S²⟩_in_ωB97M-V": 0.777, "spins_tried": ["doublet", "quartet"], "starts_relaxed": {"by the learned potential": 18, "by DFT, until clearly higher": 2}, "in_PBE0-D3(BJ)": {"bonds_to_the_centre": [{"ligand": "Br", "count": 1, "distances_Å": {"Hf–Br": 2.442}, "bond_order": 1.25, "relaxed_force_constant_N_per_m": 203, "ligand's_intrinsic_charge_e": -0.3}], "centre's_charge_e": {"intrinsic": 0.3, "Bader": 0.61}, "centre's_intrinsic_spin_population": 1.07, "dipole_moment_D": 1.47, "highest_filled_level_eV": -5.17, "orbital_gap_eV": 3.0, "zero_point_energy_kJ_per_mol": 1.5, "entropy_at_298_K_J_per_mol_K": 269, "strongest_harmonic_infrared_bands_[cm⁻¹,km/mol]": [[250, 12]], "atoms_Å": "Hf 0.000 0.000 0.000; Br 0.066 0.893 2.272"}}, {"species": "Br", "name": "bromine atom", "formula": "Br", "smiles": "[Br]", "spin": "doublet", "⟨S²⟩_in_ωB97M-V": 0.752}], "notes_on_the_results": {"doubts": ["In ωB97M-V, HfBr2 is a mixture of spins (⟨S²⟩ is 0.24, against 0.00 for a pure singlet), and its energy isn't corrected for that.", "The DFT code warned of HfBr in r²SCAN-D4 (unstable start), so that method's value is less sure."]}, "run_times": ["search over shapes, conformers and spins, with the learned potential OrbMol-v2, 2 runs (2 to 3 atoms): 10 to 12 s each on 4 vCPUs (AMD EPYC).", "PBE0-D3(BJ) relaxations and vibrations, in the DFT code, 3 runs (1 to 3 atoms): 7 to 3,027 s each on 4 vCPUs (AMD EPYC, Intel Xeon).", "single points in four functionals, with PBE0's charges and bond orders, in the DFT code, 4 runs (1 to 3 atoms): 12 to 629 s each on 4 vCPUs (AMD EPYC, Intel Xeon).", "PBE0 single points without and with spin–orbit coupling, in the DFT code, 3 runs (2 to 3 atoms): 3 to 85 s each on 4 vCPUs (AMD EPYC).", "CCSD(T) in a triple-zeta basis, and MP2 in a quadruple-zeta one, in the DFT code, 2 runs (2 to 3 atoms): 37 to 63 s each on 8 vCPUs (AMD EPYC).", "CCSD(T) in a triple-zeta basis, and MP2 in a quadruple-zeta one, in the DFT code (1 atoms): 4 s on 4 vCPUs (AMD EPYC).", "PBE0-D3(BJ) single points of the two unrelaxed fragments, in the DFT code (2 atoms): 27 s on 4 vCPUs (AMD EPYC)."]}